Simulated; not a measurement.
{"material": "Cm B₄C(010) on I4₁/amd Mo₂N(101)", "what": "A dielectric film's permittivity, and the inverse capacitance of its ideal interface, calculated in r²SCAN+rVV10", "check_against_measurements": "The interface capacitance from this method failed its check against measurements, so it is only an ideal, abrupt interface's and shouldn't be taken for a real device's. On six measured capacitors it did worse than guessing, being about 60 m²/F too low for two of amorphous Al₂O₃, for which sapphire stood in, and from 7 too low to 9 too high for the others. The permittivities were far better than guessing, but also missed the bars that were set beforehand: the static one through a few crystals with soft modes, and the electronic one narrowly.", "cell": {"method": "Both lattices are from r²SCAN+rVV10 in VASP, and the electrode is strained to fit the film. This is the pair's smallest fit, whose faces needn't be those that would grow. The learned potential PET-MAD, with D3's dispersion, relaxed 96 placings and chose the endings and how the two lie. r²SCAN+rVV10 in our DFT code then relaxed the stack to 0.01 eV/Å, within any symmetry that it nearly had, and with the electrode's last 3 Å held where that potential left it. The DFT runs have no spin. It wasn't searched for unstable modes, and nothing tests whether the two would react.", "film": {"bulk_lattice_lengths_A": [8.747, 5.592, 5.041], "atoms": 120, "thickness_between_outer_atoms_A": 22.2, "plane_at_the_interface_before_relaxing": "2 B"}, "electrode": {"bulk_lattice_lengths_A": [4.255, 4.255, 7.913], "atoms": 36, "thickness_between_outer_atoms_A": 10.3, "plane_at_the_interface_before_relaxing": "2 Mo", "strain_in_the_plane": "+4.1% and −2.9%"}, "shortest_distance_across": "2.02 Å, from the electrode's Mo to the film's C"}, "warnings": ["Some of these results are doubtful; see the notes after them."], "with_frozen_ions": {"method": "r²SCAN+rVV10, with electrons and then holes drawn in by a charged sheet over the film. The ions are frozen.", "program": "our DFT code", "no_value": "The gate changed the filling of the film's own levels by more than our limit, which is 2% of the added carriers, with both electrons and holes. That says nothing of a real stack's leakage, since this functional's gaps are too narrow and the levels may belong to the film's cut faces."}, "bulk_crystal": {"method": "The dielectric response of the film's bulk crystal in r²SCAN+rVV10, along the film's normal, at 0 K and in a fixed cell", "program": "our DFT code", "known_error": "Against measurements, the electronic value was 5% too high on average (41 crystals). The static one was a median of 5% off (43), but up to 60% too high where a mode is soft, and over three times too high in rutile.", "pressure_at_this_lattice_GPa": -0.2, "static_permittivity": 8.25, "electronic_permittivity": 6.85}, "structure": {"about": "As relaxed above. The first 120 atoms are the film's.", "cell_in_the_plane_A": [[5.041, 0.0], [0.831, 7.666]], "symbols": "B B B B B B B B C C C B B B B B B B B B B B B C C C B B B B B B B B B B B B C C C B B B B B B B B B B B B C C C B B B B B B B B B B B B C C C B B B B B B B B B B B B C C C B B B B B B B B B B B B C C C B B B B B B B B B B B B C C C B B B B Mo N N Mo Mo Mo Mo N N Mo Mo Mo Mo N N Mo Mo Mo Mo N N Mo Mo Mo Mo N N Mo Mo Mo Mo N N Mo Mo Mo", "positions_A": "2.99 4.72 39.03; 4.40 5.51 39.05; 4.41 3.97 38.55; 3.00 6.26 38.56; 2.88 3.57 37.76; 5.48 5.11 37.72; 4.54 6.70 37.79; 3.26 1.36 38.09; 2.05 5.17 37.70; 4.28 0.44 37.71; 2.19 2.24 37.75; 2.93 6.45 36.85; 4.46 3.88 36.82; 5.04 0.89 36.44; 1.51 1.77 36.43; 4.46 5.62 36.34; 2.94 4.70 36.32; 1.50 0.07 35.87; 5.05 2.58 35.85; 5.01 -0.12 34.97; 2.51 1.29 34.98; 1.54 2.80 34.97; 1.12 5.19 34.95; 4.16 1.38 34.96; 2.22 4.26 34.96; 5.11 6.15 34.97; 5.05 2.60 34.06; 1.50 0.06 34.06; 2.95 4.72 33.60; 4.44 5.63 33.59; 1.52 1.79 33.55; 5.05 0.89 33.53; 4.44 3.89 33.08; 2.94 6.44 33.07; 2.91 3.70 32.17; 5.44 5.12 32.17; 4.48 6.64 32.17; 3.23 1.35 32.18; 2.06 5.21 32.17; 4.32 0.43 32.17; 2.17 2.31 32.17; 2.94 6.44 31.27; 4.44 3.89 31.26; 5.06 0.89 30.81; 1.51 1.79 30.80; 4.45 5.63 30.75; 2.95 4.72 30.73; 1.50 0.06 30.28; 5.05 2.60 30.28; 5.85 7.54 29.38; 2.51 1.29 29.38; 1.54 2.81 29.38; 1.13 5.19 29.38; 4.16 1.38 29.38; 2.22 4.26 29.38; 5.11 6.14 29.38; 5.05 2.60 28.48; 1.51 0.06 28.47; 2.95 4.72 28.02; 4.45 5.63 28.00; 1.51 1.79 27.96; 5.06 0.89 27.94; 4.44 3.89 27.49; 2.94 6.44 27.48; 2.91 3.70 26.58; 5.44 5.12 26.58; 4.48 6.64 26.58; 3.23 1.36 26.59; 2.05 5.21 26.58; 4.32 0.43 26.58; 2.17 2.31 26.58; 2.94 6.44 25.68; 4.44 3.89 25.67; 5.06 0.89 25.23; 1.51 1.79 25.21; 4.45 5.63 25.16; 2.95 4.72 25.14; 1.51 0.06 24.70; 5.05 2.60 24.69; 5.85 7.53 23.79; 2.51 1.29 23.79; 1.54 2.81 23.79; 1.12 5.19 23.78; 4.16 1.38 23.79; 2.22 4.26 23.78; 5.10 6.14 23.78; 5.04 2.61 22.89; 1.51 0.06 22.88; 2.94 4.72 22.42; 4.44 5.62 22.40; 1.51 1.79 22.37; 5.05 0.88 22.37; 4.43 3.90 21.90; 2.94 6.43 21.88; 2.90 3.72 20.98; 5.44 5.12 20.97; 4.48 6.63 20.98; 3.22 1.35 21.04; 2.05 5.21 20.97; 4.31 0.42 21.03; 2.16 2.31 20.99; 2.96 6.43 20.07; 4.42 3.91 20.09; 5.02 0.89 19.68; 1.49 1.80 19.64; 4.48 5.60 19.52; 2.92 4.73 19.51; 1.50 0.04 19.12; 5.01 2.64 19.15; 5.86 7.49 18.26; 2.48 1.30 18.26; 1.47 2.87 18.21; 1.35 5.35 17.41; 4.11 1.38 18.35; 2.16 4.28 18.19; 5.15 6.06 18.17; 4.83 2.58 17.42; 1.54 0.09 17.27; 1.48 1.77 16.80; 4.97 0.94 16.92; 2.23 5.88 6.21; 3.25 3.99 6.00; 0.60 5.10 6.90; 1.69 3.22 7.04; 4.06 4.37 7.88; 1.67 5.58 8.74; 1.22 2.95 9.66; 5.11 4.79 9.76; 2.42 6.04 10.68; 3.38 4.09 10.66; 0.74 5.30 11.70; 0.55 2.57 12.50; 3.04 3.91 13.28; 1.86 5.74 13.44; 1.51 3.22 14.44; 5.23 4.92 14.44; 2.46 6.15 15.40; 2.73 3.72 16.20; 4.33 2.05 6.21; 0.32 0.15 6.00; 2.71 1.26 6.90; 4.62 7.05 7.04; 1.12 0.53 7.88; 3.78 1.75 8.74; 4.13 6.78 9.69; 2.15 0.97 9.75; 4.60 2.21 10.68; 0.45 0.23 10.72; 2.92 1.45 11.67; 3.53 6.49 12.47; 5.04 0.01 13.39; 3.85 1.86 13.51; 4.14 6.97 14.38; 2.23 1.19 14.64; 4.82 2.38 15.18; 4.91 6.74 16.29"}, "notes_on_the_results": {"warnings": ["This B₄C is one small ordered cell of a disordered crystal, whose real gap is much narrower."]}, "run_times": ["structure search with the learned potential PET-MAD and D3 (156 atoms): 720 s on 16 vCPUs (AMD EPYC).", "r²SCAN+rVV10 relaxation of the stack in our DFT code (156 atoms): 201 s on 32 vCPUs (AMD EPYC).", "r²SCAN+rVV10 gating of the stack with frozen ions in our DFT code, 2 runs (156 atoms): 473 to 582 s each on 16 vCPUs (AMD EPYC).", "r²SCAN+rVV10 dielectric response of the bulk crystal in our DFT code (15 atoms): 43 s on 16 vCPUs (AMD EPYC)."]}